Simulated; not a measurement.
{"formula": "YMgZr2Ir4", "space_group": "R-3m", "property": "orbital make-up of the electronic states", "method": {"name": "r²SCAN, with Löwdin's projections of the states", "program": "our DFT code", "known_error": "In our tests on 61 crystals, our DFT code and VASP agreed within 0.05 eV on a centre and 1 point on a share nine times in ten, but another choice of orbitals often changes a share by 10 to 60% of itself, and typically moves a centre by 0.1 eV, or by 0.3 for an early metal's d and 0.7 for a metal's p."}, "notes": ["Our DFT code projects the states on free atoms' orbitals, made orthogonal by Löwdin's method, and our own script averages over energy, so counts and shares are approximate.", "A shell's centre is the mean energy of the middle 80% of its filled states, over all its element's atoms, and its marks are the means around their 10% and 90% points. Its count includes its share of the bonds, so a formally empty shell has one too.", "Energies are from the Fermi level, and states are counted down to −12 eV, or −17 for Y 4d and Zr 4d. A shell may have gaps between its marks, so its centre is a mean and needn't be a level. Weight in a distant band can pull a mark far out, and the centre too.", "Densities of states are of both spins, and are converged to about 5%, except beside narrow peaks and in dips. Those at the Fermi level are averaged over about 0.1 eV, so beside a steep edge they take in its tail.", "The rest of the states lies in shells that aren't named, such as most elements' outer s, or in no orbital, as between the atoms. Most metals' empty p shells aren't projected on, so their neighbours' counts and shares take in part of that weight.", "The d shell of Y is wide enough to take in part of the neighbours' states, so its weight in the filled states and at the Fermi level can be too high.", "These states are calculated without spin–orbit coupling, which would split Ir 5d.", "The remaining notes are on the crystal's structure and ground state.", "The magnetic orders were compared without spin–orbit coupling, which is strong on Ir, and can change which is lowest."], "caution": "The crystal's structure or ground state is in some doubt; see the notes after the results.", "structure": {"cell": {"a": 4.623, "c": 22.914}, "sites": [["Y", "3a", 0, 0, 0], ["Mg", "3b", 0, 0, 0.5], ["Zr", "6c", 0, 0, 0.2449], ["Ir", "6c", 0, 0, 0.1258], ["Ir", "6c", 0, 0, 0.3779]], "relaxed_in": "r²SCAN", "starting_structure": "a calculated one from the Alexandria database"}, "values": {"filled_shells": {"Y 4d": {"electrons_per_atom": 2.3, "centre_eV": -3.53, "lower_mark_eV": -5.4, "upper_mark_eV": -1.4}, "Zr 4d": {"electrons_per_atom": 3.0, "centre_eV": -3.47, "lower_mark_eV": -5.3, "upper_mark_eV": -1.2}, "Ir 5d": {"electrons_per_atom": 8.1, "centre_eV": -3.21, "lower_mark_eV": -4.7, "upper_mark_eV": -1.8}}, "states_at_the_fermi_level_per_eV_per_atom": 0.39, "mean_states_per_eV_per_atom_in_ranges_from_the_fermi_level": {"−1.5 to 0 eV": 0.33, "−0.3 to 0 eV": 0.36, "0 to 0.3 eV": 0.66, "0 to 1.5 eV": 0.74}, "shares_at_the_fermi_level_percent": {"Ir 5d": 56, "Zr 4d": 20, "Y 4d": 5, "the rest": 19}, "states_at_the_fermi_level_per_eV_per_atom_of_its_element": {"Y 4d": 0.15, "Zr 4d": 0.31, "Ir 5d": 0.44}}, "ground_state": {"method": "r²SCAN", "program": "our DFT code", "energy_above_hull_meV_per_atom": 79, "magnetic_order": "ferromagnetic"}, "notes_on_the_results": {"notes": ["Within 1.5 eV of the Fermi level the density of states, per eV and atom and averaged over about 0.1 eV, is highest (0.91) at +1.45 eV. Within 1.5 eV of the Fermi level it is lowest (0.18) at −0.50 eV.", "The remaining notes are on the crystal's structure and ground state.", "DFT often gives a metal weak moments that the real one lacks, so this one's may not be real.", "Spin–orbit coupling takes the ground state's density of states at the Fermi level from 0.39 to 0.51 per eV per atom."]}, "run_times": {"this_property": ["Our DFT code, r²SCAN single point with density of states (8 atoms, 9×9×9 k-mesh, 17×17×17 k-mesh for the density of states, spin-polarised): 1.7 min on 16 vCPUs (Intel Xeon)."]}}